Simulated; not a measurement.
{"formula": "TiO2", "space_group": "P4_2/mnm", "property": "the electronic and static permittivities, Born charges and optical vibrations at Γ", "method": {"name": "the dielectric response, starting from the crystal as relaxed in r²SCAN+rVV10", "program": "our DFT code", "run_in": "r²SCAN+rVV10", "as_run": ["Our DFT code calculated the response to a field by perturbation theory in r²SCAN, and the vibrations at Γ from displacements in r²SCAN+rVV10, for the relaxed crystal."], "by_quantity": ["birefringence: r²SCAN, of the electrons alone, at long wavelengths; in size", "electronic permittivity: r²SCAN", "refractive index: r²SCAN, of the electrons alone, at long wavelengths"], "in_general": "Perturbation theory gives the electronic permittivity and, except in most magnets, the Born charges. Where it can't take the ground state's functional, another stands in. Harmonic vibrations give the ions' part. Against measurements, r²SCAN's electronic permittivity was typically 5% off (HSE06's 2%), at worst 31% high or 66% low, and the top frequency 3%. Across 120 crystals, r²SCAN's static permittivity was typically 4% off below 20, and 21% above. Our DFT code gives the electrons' response and force constants. A repeat uses VASP. Our own scripts take slopes where runs give only forces or Berry phases, impose symmetry and sum rules, find the modes, and apply Gonze and Lee's formulas."}, "notes": ["Our DFT code calculated the response to a field by perturbation theory in r²SCAN, and the vibrations at Γ from displacements in r²SCAN+rVV10, for the relaxed crystal."], "caution": "Some of these results are doubtful; see the notes after them.", "structure": {"cell": {"a": 4.584, "c": 2.951}, "sites": [["Ti", "2a", 0, 0, 0], ["O", "4f", 0.3043, 0.3043, 0]], "relaxed_in": "r²SCAN+rVV10", "starting_structure": "a measured one from the Crystallography Open Database"}, "values": {"electronic_permittivity": "7.0 (in r²SCAN)", "static_permittivity": null, "refractive_index": "2.645 (in r²SCAN)", "birefringence": "0.22 (in r²SCAN)", "lowest_optical_vibration_at_Γ_in_cm⁻¹": 88, "highest_vibration_at_Γ_without_the_longitudinal_shift_in_cm⁻¹": 820, "highest_vibration_at_Γ_with_the_longitudinal_shift_in_cm⁻¹": 820}, "notes_on_the_results": {"notes": ["Electronic permittivity ε∞, with the ions held: 6.60 in the plane of a and b and 7.78 along c, with a mean of 7.00. Well below the gap and above the vibrations, the mean gives a refractive index of 2.645, and the birefringence is 0.220, with the higher index for a field along c.", "Born charges in e, as means over directions: Ti +6.61 (principal values +5.22, +7.16 and +7.45), O −3.30 (principal values −4.84, −3.73 and −1.35).", "The static permittivity is too unsure to count as a result. It rests on a polar vibration so soft, at 112 cm⁻¹, that a small error in the forces would change it by more than a fifth. As calculated, the static permittivity would be 253 in the plane of a and b and 380 along c, with a mean of 295. The lowest vibration that adds 0.1 or more is at 111 cm⁻¹ (kinetic energy 60% O and 40% Ti). The polar vibrations' mean frequency, weighted by what each adds and taken over inverse squares, is only roughly 112 cm⁻¹.", "Optical vibrations at Γ, without the longitudinal shift, in cm⁻¹: 88, 111*, 112* (×2), 140, 381* (×2), 397, 434, 461 (×2), 494* (×2), 607, 820. Those marked * are infrared-active. The lowest one's kinetic energy is 100% Ti, and the highest one's 100% O. With the field that a long polar wave brings, the polar vibrations reach 804 cm⁻¹ at most, so the highest frequency is still the 820 of one that isn't polar."], "on_the_method": {"caveats": ["The static permittivity is too unsure to count as a result. It rests on a polar vibration so soft, at 112 cm⁻¹, that a small error in the forces would change it by more than a fifth."]}}, "run_times": {"this_calculation": ["Our DFT code, r²SCAN+rVV10 finite-difference Γ-point phonons with their ground state (6 atoms, 216 k-points): 24 s on 16 vCPUs (Intel Xeon).", "Our DFT code, r²SCAN DFPT permittivity and Born charges with their ground state (6 atoms, 216 k-points, 288-point k-mesh for the field's response in a reduced basis): 75 s on 4 vCPUs (Intel Xeon).", "Together these used 11 vCPU-minutes."]}}